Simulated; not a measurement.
{"formula": "FeTi4S8", "space_group": "C2/m", "property": "magnetic ground state among collinear orders", "method": {"name": "r²SCAN", "program": "dft", "known_error": "On metals of V to Ni other than oxides and halides in our tests, it told rightly whether a magnet has a net moment or is an antiferromagnet in 82 of 96, made strong magnets' net moments 14% too large on average, and gave moments to 13 of 22 that have no magnetic order."}, "notes": ["The moments are spins alone, and a site's is that within a sphere whose radius is about 0.4 of its atom's shortest bond.", "A label such as Ti1 counts that element's sites, in the structure's order.", "Moments that are too large can reverse the polarisation's sign, as they do in iron.", "In our tests r²SCAN made most magnetic metals' net moments too large, a few by over half. A weak moment can be several times too large, and even a large one may not be real.", "Without a U, r²SCAN can turn an insulating sulfide or selenide with moments into a metal, as r²SCAN did GaV₄S₈ in our tests, though most such metals had no gap in HSE06 either."], "caution": "Some of these results are doubtful; see the notes after them.", "values": {"magnetic_order": "ferromagnetic", "kind_of_order_is_decided_in_this_method": true, "net_moment_μB_per_formula_unit": 2.39, "magnetisation_T": 0.12, "site_moments_μB": {"Fe": 3.16, "Ti1": -0.2, "Ti2": -0.23, "S1": 0.05, "S3": 0.04}, "spin_polarisation_at_fermi_level_percent": -54, "list_of_orders": [{"order": "parallel spins", "energy_meV_per_magnetic_atom": 0}, {"order": "spins opposed in none of the Fe–Fe pairs at 6.70 Å and 2/3 at 6.86 Å", "energy_meV_per_magnetic_atom": 2.3}, {"order": "spins opposed in all of the Fe–Fe pairs at 6.70 Å and 2/3 at 6.86 Å", "energy_meV_per_magnetic_atom": 33}, {"order": "spins opposed in 1/4 of the Fe–Fe pairs at 6.70 Å and 2/3 at 6.86 Å", "energy_meV_per_magnetic_atom": 33}]}, "structure": {"cell": {"a": 11.511, "b": 6.866, "c": 8.222, "beta": 133.82}, "sites": [["Fe", "2a", 0, 0, 0], ["Ti", "4h", 0, 0.2598, 0.5], ["Ti", "4i", 0.2551, 0, 0.0063], ["S", "4i", 0.0356, 0, 0.3311], ["S", "4i", 0.4589, 0, 0.6674], ["S", "8j", 0.209, 0.2482, 0.1684]], "relaxed_in": "r²SCAN", "starting_structure": "a calculated one from the Materials Project"}, "ground_state": {"method": "r²SCAN", "program": "dft", "energy_above_hull_meV_per_atom": 0}, "notes_on_the_results": {"notes": ["By their coarse meshes of k-points, the list's energies can be several meV off.", "The polarisation is averaged over about 0.1 eV, and is negative since it favours the minority spin.", "This is the lowest state found from seven collinear starts. The list's distances and energies, per Fe, are from rougher runs with fewer k-points, on the structure relaxed from parallel spins. With the two compared states relaxed and with the full k-points, the best other state lies 5.6 meV per Fe higher. The list leaves out further states, from +37 up.", "It isn't a half-metal: the majority spin has a gap of 0.24 eV, but the Fermi level lies 0.28 eV above it."]}}